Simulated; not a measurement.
{"formula": "CeMgZn2", "space_group": "Fm-3m", "property": "plasma frequency and Fermi velocity", "method": {"name": "r²SCAN", "program": "The DFT code and BoltzTraP2 26.3.1", "known_error": "In our tests on 28 metals, its plasma frequencies missed the measured ones by 13% in the median and were mostly too high, most of all in the magnets Fe and FeSn, at 1.7 and 2.6 times the measured."}, "notes": ["BoltzTraP2 interpolated the bands from 219 irreducible k-points. The sums over the Fermi surface are at 300 K, without spin–orbit coupling. The plasma frequency is Drude's, unscreened. All electrons are taken to have one mean free path λ, which isn't calculated. Correlations that make electrons heavier are left out.", "These are the figures of the magnetic order that is given, and can change much with that order.", "Where Ce's 4f states lie at the Fermi level, their correlation can make the real velocity and plasma frequency far lower.", "The remaining notes are on the crystal's structure and ground state.", "r²SCAN leaves the 4f electron of trivalent Ce at the Fermi level, which can make an insulator a metal. A partly filled 4f shell has several states in r²SCAN, and a calculation can end in one that is up to 0.1 eV per atom above the lowest.", "r²SCAN can give a metal moments that are too large, or that the real one lacks, and can choose the wrong order."], "caution": "The crystal's structure or ground state is in some doubt; see the notes after the results.", "structure": {"cell": {"a": 6.962}, "sites": [["Ce", "4a", 0, 0, 0], ["Mg", "4b", 0.5, 0.5, 0.5], ["Zn", "8c", 0.25, 0.25, 0.25]], "relaxed_in": "r²SCAN", "starting_structure": "a measured one from the Crystallography Open Database"}, "values": {"plasma_frequency_eV": 4.51, "rms_fermi_velocity_1e5_m_per_s": 4.94, "resistivity_times_mean_free_path_1e-16_ohm_m2": 13.8, "spin_polarisation_of_current_percent": -36}, "ground_state": {"method": "r²SCAN", "program": "dft", "energy_above_hull_meV_per_atom": 0, "magnetic_order": "ferromagnetic", "kind_of_order_is_decided_in_this_method": false}, "notes_on_the_results": {"notes": ["The mean plasma frequency is 2.55 eV for the majority spin and 3.72 eV for the minority spin, which add in squares. In these sums the two spins have 0.48 and 0.19 states per eV and atom, with root-mean-square velocities of 3.32 and 7.58 × 10⁵ m/s. With one relaxation time, the current's spin polarisation is 36%, in favour of the minority spin.", "The remaining notes are on the crystal's structure and ground state.", "The magnetic order is undecided, since an order that lay near or below parallel spins in rougher runs has no final run on this structure."]}, "run_times": {"this_property": ["r²SCAN single point with band energies, 3 runs (4 atoms, 14×14×14 k-mesh, spin-polarised): from 41 s (bands at 102 k-points) to 46 s (bands at 320 k-points) on 16 vCPUs (AMD EPYC), summing to 2.2 min.", "BoltzTraP2, band interpolation and Boltzmann transport, 2 runs (4 atoms, 7 bands): 11 s (219 irreducible k-points) and 13 s (102 irreducible k-points) on 4 vCPUs (AMD EPYC).", "Together these used 37 vCPU-minutes."]}}